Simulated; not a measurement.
{"formula": "Tb2Ru3Ge5", "space_group": "Ibam", "property": "Bader charges", "method": {"name": "r²SCAN, with Bader's analysis of the density", "program": "our DFT code", "known_error": "In our tests on ten compounds of lanthanides with 4f in the core, our DFT code's charge on the lanthanide was 0.03 to 0.08 e higher than VASP's, and no other element's differed by more."}, "notes": ["Sites are numbered by element in the order of the structure's list, and are given only where an element's atoms differ by 0.05 e or more.", "A Bader charge is not an oxidation state: in a salt it's usually smaller, and in an alloy it also counts how the atoms share the space.", "Our own script averages the atoms' charges, and gives any maximum of the density on a bond between two like atoms of a non-metal or metalloid to those atoms.", "Electrons between the atoms, as in an electride, count as an atom's unless the density has a maximum there.", "The remaining notes are on the crystal's structure and ground state.", "Tb is calculated as trivalent, with its 4f electrons held in the core, so their moment and levels are left out. Its PAW file is pslibrary's, regenerated with an added f projector that was set by agreement with VASP."], "caution": "The crystal's structure or ground state is in some doubt; see the notes after the results.", "structure": {"cell": {"a": 9.82, "b": 12.411, "c": 5.756}, "sites": [["Tb", "8j", 0.2312, 0.3614, 0], ["Ru", "4a", 0, 0, 0.25], ["Ru", "8j", 0.0922, 0.647, 0], ["Ge", "4b", 0.5, 0, 0.25], ["Ge", "8g", 0, 0.208, 0.25], ["Ge", "8j", 0.1739, 0.0891, 0]], "relaxed_in": "r²SCAN", "starting_structure": "a calculated one from the Open Quantum Materials Database"}, "values": {"mean_charges_e": {"Tb": 1.62, "Ru": -0.73, "Ge": -0.21}, "charges_of_unlike_sites_e": {"Ru1": -0.5, "Ru2": -0.85, "Ge1": -0.1, "Ge2": -0.23, "Ge3": -0.25}, "mean_basin_volumes_Å3": {"Tb": 16.6, "Ru": 19.0, "Ge": 17.1}}, "ground_state": {"method": "r²SCAN", "program": "our DFT code", "energy_above_hull_meV_per_atom": 0, "magnetic_order_without_4f_moments": "none"}, "notes_on_the_results": {"notes": ["The remaining notes are on the crystal's structure and ground state.", "Learned potentials relaxed some other structures of this formula and put them higher, and DFT didn't calculate them, so one may still be lower."]}, "run_times": {"this_property": ["Our DFT code, r²SCAN single point with Bader charges (20 atoms, 288 k-points): 36 s on 16 vCPUs (AMD EPYC)."]}}